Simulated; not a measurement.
{"formula": "Zr3Fe2Pd2As4", "space_group": "Pm", "property": "plasma frequency and Fermi velocity", "method": {"name": "r²SCAN", "program": "The DFT code and BoltzTraP2 26.3.1", "known_error": "In our tests on 28 metals, its plasma frequencies missed the measured ones by 13% in the median and were mostly too high, most of all in the magnets Fe and FeSn, at 1.7 and 2.6 times the measured."}, "notes": ["BoltzTraP2 interpolated the bands from 774 irreducible k-points. The sums over the Fermi surface are at 300 K, without spin–orbit coupling. The plasma frequency is Drude's, unscreened. All electrons are taken to have one mean free path λ, which isn't calculated. Correlations that make electrons heavier are left out.", "These are the figures of the magnetic order that is given, and can change much with that order.", "The remaining notes are on the crystal's structure and ground state.", "r²SCAN puts the magnetic metals Cr, Fe and Co too low in energy beside many of their compounds, so one that has been made can seem unstable, most of all where that element is among its competing phases.", "r²SCAN can give a metal moments that are too large, or that the real one lacks, and can choose the wrong order."], "caution": "Some of these results are doubtful; see the notes after them.", "structure": {"cell": {"a": 6.613, "b": 3.852, "c": 7.606, "beta": 88.63}, "sites": [["Zr", "1a", 0, 0, 0], ["Zr", "1a", 0.4942, 0, 0.8612], ["Zr", "1b", 0.5802, 0.5, 0.4962], ["Fe", "1a", 0.434, 0, 0.2178], ["Fe", "1b", 0.6535, 0.5, 0.1335], ["Pd", "1a", 0.8982, 0, 0.6165], ["Pd", "1b", 0.1971, 0.5, 0.7398], ["As", "1a", 0.2865, 0, 0.5281], ["As", "1a", 0.8013, 0, 0.3017], ["As", "1b", 0.2772, 0.5, 0.0788], ["As", "1b", 0.7866, 0.5, 0.8216]], "relaxed_in": "r²SCAN", "starting_structure": "a calculated one from the Open Quantum Materials Database"}, "values": {"plasma_frequency_eV": 1.25, "rms_fermi_velocity_1e5_m_per_s": 2.61, "resistivity_times_mean_free_path_1e-16_ohm_m2": 87.5, "lowest_plasma_frequency_eV": 0.88, "highest_plasma_frequency_eV": 1.5, "resistivity_times_mean_free_path_along_best_axis_1e-16_ohm_m2": 63.3, "resistivity_times_mean_free_path_along_worst_axis_1e-16_ohm_m2": 155, "spin_polarisation_of_current_percent": -26}, "ground_state": {"method": "r²SCAN", "program": "dft", "energy_above_hull_meV_per_atom": 59, "magnetic_order": "ferromagnetic"}, "notes_on_the_results": {"notes": ["The plasma frequency is 1.50 eV at 13° from [10−1], 1.29 along b and 0.88 at 21° from [101], with a root mean square of 1.25.", "The resistivity times λ is 63.3 × 10⁻¹⁶ Ω m² at 13° from [10−1], 83.2 along b and 155 at 21° from [101], with a harmonic mean of 87.5.", "The mean plasma frequency is 0.76 eV for the majority spin and 0.99 eV for the minority spin, which add in squares. In these sums the two spins have 0.04 and 0.11 states per eV and atom, with root-mean-square velocities of 3.11 and 2.40 × 10⁵ m/s. With one relaxation time, the current's spin polarisation is 26%, in favour of the minority spin.", "In this method it has few carriers, whose number rests on a slight overlap of the bands, so these figures are only rough."]}, "run_times": {"this_property": ["r²SCAN single point with band energies, 6 runs (11 atoms, 448 k-points, spin-polarised): from 48 s (bands at 109 k-points) to 1.7 min (bands at 320 k-points) on 16 vCPUs (AMD EPYC), summing to 7.1 min.", "BoltzTraP2, band interpolation and Boltzmann transport, 3 runs (11 atoms, 9 bands): from 3 s (109 irreducible k-points) to 5 s (774 irreducible k-points) on 4 vCPUs (AMD EPYC), summing to 11 s.", "Together these used 1.9 vCPU-hours."]}}